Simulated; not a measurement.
{"film": "Ru", "face": "Ru(0001)", "precursor": "Ru(CO)5", "co_reactants": ["O2"], "about": "A calculated cycle of thermal atomic layer deposition (ALD), in growth on one face of the film itself, so it says nothing of nucleation on another material. Its values are calculated, and use a measurement only where they say so. The precursor and the process may never have been tried, and volatility wasn't calculated. * marks an adsorbed species, (g) a gas and (s) a solid. Formulas show which atoms are joined, and no multiple bonds.", "caveat": "In rev-vdW-DF2's tests of this slab with Cl, CO and an adatom, a finer k-mesh than the energies' moved an energy of adsorption by up to 0.01 eV (0.5%), a wider cell (where the site was the same) by 0.01 eV (0.6%), and more held layers by 0.07 eV (3.3%), where the percentages are of those energies' mean size.", "series": ["Thermal ALD on Ru(0001) with O2, in which the metal's precursor changes", "Thermal ALD on Ru(0001) from Ru(CO)5, in which the co-reactant changes", "Thermal ALD from Ru(CO)5 and O2, in which the film or its face changes"], "conditions": "Ru(CO)5 at 10 Pa for 2 s, then O2 at 100 Pa for 10 s, each followed by 5 s in vacuum.", "method": {"slab": "The slab was cut from the crystal at rev-vdW-DF2's lattice (a = 2.711, c = 4.276 Å), and is 6.4 Å thick, with its lowest 50% of atoms held.", "dft": "Plane-wave PAW DFT in our DFT code. Each adsorbed fragment and each step was calculated alone on a slab about 11 to 14 Å wide. Learned potentials proposed poses and paths, and rev-vdW-DF2 gave the structures and the adsorbates' harmonic vibrations. r²SCAN+rVV10, optB88-vdW and RPBE are single points on those. optB88-vdW is close kin to rev-vdW-DF2, so their agreement shows little. RPBE has no dispersion, and can leave a molecule unbound on those structures, which acts as a false barrier to its landing, so its kinetics means little for bulky precursors.", "network": "The steps were listed by rule: the loss of each ligand, the scissions of small fragments, chosen transfers of H and of ligands, and the ways to volatile products. A step outside that list may be faster. A metal complex or silane that any of our cycles doses is taken only in the pose in which it lands, even where a step makes it on the face. Some have a form that is lower by 0.2 to about 2 eV, so such a step can be far too slow. No step here joins C* to C2*, which can matter. ", "rates": "Harmonic transition-state theory, on the adsorbates' own modes less a saddle's lowest, with those under 50 cm⁻¹ raised to that, and ideal gases with their full entropy. There's no tunnelling, and equivalent paths count once. Diffusion and a molecule's landing in its adsorbed state are assumed to have no barrier. An atom joins or leaves a solid, with no barrier, as a bare adatom. On a flat face a lone one usually lies well above the solid, so the last ligand may leave more easily at a real step or island. A metal atom can also do so with one of the face's O, as at a kink, and in a further run with one halogen. Either can give etching, which may or may not be real. Where DFT's layers of a compound film's own elements, or of Al or Zn, gather into islands, atoms also pass straight between those and the solids, which can speed etching as well as growth, though a step's values are a lone adatom's. Other atoms first have to leave theirs.", "simulation": "Our own mean-field rate equations, with 15 sites a nm² and nothing fitted to measurements, ran from the clean face for up to 100 cycles. Residues can go on building up for thousands, so even a growth that isn't marked as still changing may later fall, or stop. By-products never return, one with a metal, Si or B but no C or H leaves no faster than its vapour pressure in that functional allows (where it isn't also a reactant, and the calculated solids and 100 Pa of O2 can make it up; RPBE's is often many powers of ten above the others', and can give false etching), and the face keeps its structure. In a cycle, residues stay on top and block the face, and a solid that their chemical potentials favour is only noted. The precursor was also run by itself, on the steps that all its cycles on this face share, and once more with its metal's carbides, nitrides, oxides and phosphides free to grow and one atomic layer of the film within reach. Any carbon of its own can also become graphite, with no barrier, in a third such run, and in no other. In those three its own O, and its N except on a nitride, are crowded as its other fragments are. No other solid has a surface of its own, so the model can miss the growth of an oxide that ends a real window. The cycles ended sooner only where they repeated exactly, or were very slow to integrate. Any others are marked as still changing if their deposit varied by over 5% plus 0.005 atoms a nm² in the last 30, unless they swing. A swing's mean can depend on the time steps. Bare foreign adatoms that are under 1e-20 a site name no solid, unless the face also holds islands of them, or bare carbon chains.", "crowding": "A fragment's binding weakens as in DFT's layers of it, or of one with the same two or more atoms other than H, and steeply beyond the densest, which a small cell can make too sharp for a large ligand. Any other, and NH3, is raised by the layer's spreading pressure times its van der Waals footprint, and if it's volatile by at most its binding. Any attraction in DFT's layers is left out, unless single atoms gather into islands. A gas with a calculated vapour pressure counts as volatile above 1e-4 Pa, a sharp switch that can itself start or stop the growth. Only this cycle's own layers lend their curves, so another cycle on this face may crowd the same fragment differently. A molecule that may lie on top of the layer takes almost no room, so one that evaporates slowly can pile up past a layer. A metal complex's saddle is raised as its reactants are, and any other by the mean of its two sides. There are no hydrogen bonds between unlike species, so NH3 and H2O are hindered too much. In 5678 of our rev-vdW-DF2 calculations of a fragment or a saddle in a layer of another, made after this rule was chosen, the mean rise was 0.52 eV, and 0.80 eV by this rule, whose mean error was 0.50 eV (77% of the rises' mean size). 40% of those layers were of O, CO, Cl or F, and 75% on pure metals. A full layer can jam, since a step's products need their whole size in it, which can give a false lack of growth. Growth can be very sensitive to those sizes: making one residue 7% smaller cut one cycle's a hundredfold, and giving fragments that differ only in H their own sizes, in place of one, moved some onsets by over 200 K, in several functionals alike. The model also assumes that H crowds only H, that bare metal atoms crowd only each other, that a co-reactant's own O, N, halogen, Si, B, Al or Zn species crowd only each other (but for O beside a halide or oxide precursor), and that all the rest crowd each other. In DFT's layers those groups do crowd each other. The assumption stands in for a real layer's defects and for reactions on top of it, so the groups' amounts can add up to more than a real face holds. One further run has a single group."}, "checks_against_measurements": ["This model missed our pass mark against published processes (70% of each outcome right, and temperatures within 50 K, better than guessing their median and 75% in order). So did an earlier version, whose cases guided its changes. It ran at its own doses, on flat faces, and is fitted to no case, but wasn't built blind to any. Growth counted, self-limited or not, at any temperature that the paper tried, unless one foreign solid stayed favoured. The figures are rev-vdW-DF2's. Its new cases are too few for a pass. Of 6 processes that grew the metal, it grew it in 3, but all of those are just old cases with one more dose. In 6 that grew an oxide or a nitride, it grew no metal, but nothing else either. For 7 precursors, its temperatures of decomposition were a mean 219 K from the published ones (42% of the absolute temperature; +162 K with its sign), or 120 K (23%; +40 K) if their carbon can become graphite, against 85 K for guessing their median. Many of the published ones are only upper bounds, and one is disputed. On the old cases, which are no test of the changes, it grew the metal in 19 of the 24 that did (RPBE in 4, and rev-vdW-DF2 in 2 if every adsorbate crowds every other), and wrongly in 3 of the 11 that didn't. It was off by 78 K (16%; +58 K) in 18 lowest reported temperatures of growth, against 47 K for guessing, and by 267 K (50%; +255 K) in 8 of decomposition, or 126 K (24%; +37 K) with graphite, against 86 K. Temperatures outside 50 to 650 °C count as those ends, and without graphite 9 of the 15 precursors didn't decompose below 650 °C. Most of the processes that grew the metal burn the ligands of Ru, Rh or Ir, and none confirms the model's growth from a chloride, or of a silicide or an aluminide.", "Against the tabulated enthalpies of 26 whole reactions of 12 precursors (halides, carbonyls and RuO₄), for each molecule of precursor, the mean absolute error was 1.57 eV (47% of the mean size) in rev-vdW-DF2, 1.59 (47%) in r²SCAN+rVV10, 1.94 (57%) in optB88-vdW and 1.76 (52%) in RPBE. Every one was too far uphill in every method, so the methods' spread doesn't show this error. VASP repeated three of them in all but RPBE, and was a further 0.05 to 0.36 eV uphill (2% to 13% of the error). In rev-vdW-DF2, 93 differences between them of over 0.3 eV (5.1 on average) were 15% off, and 95% had the right sign. So rev-vdW-DF2 missed our pass mark (0.5 eV and 15%). For 3 that burn two precursors' ligands, the mean absolute error was 5.53 eV (8.9% of the mean size) in rev-vdW-DF2, 4.46 (7.1%) in r²SCAN+rVV10, 5.67 (9.1%) in optB88-vdW and 4.88 (7.8%) in RPBE. So rev-vdW-DF2 missed our pass mark (the same).", "Against 15 barriers of small molecules on Ru, Rh, Ir and NiAl, derived from measurements (three are those of functionals that match molecular beams, one of them RPBE), the mean absolute error was 0.41 eV (46% of the mean size) in rev-vdW-DF2, 0.50 (55%) in r²SCAN+rVV10, 0.35 (39%) in optB88-vdW and 0.16 (18%) in RPBE. On average rev-vdW-DF2 put the 7 from the gas 0.56 eV (77%) too low, the 5 splittings on the surface 0.29 eV (31%) too low and the 3 recombinations 0.28 eV (22%) too high. In rev-vdW-DF2, 29 differences between them of over 0.2 eV (0.87 on average) were 58% off, and 86% had the right sign. So rev-vdW-DF2 missed our pass mark (0.2 eV and 25%, with differences under 50% off and 85% right in sign). RPBE met it. Trends between faces are barely tested. No measured case had a halogen, a precursor or a large ligand, or was on Mo or a silicide.", "Against 9 binding energies of H, O and small molecules on Ru, Rh and Ir, derived from measurements, the mean absolute error was 0.33 eV (29% of the mean size) in rev-vdW-DF2, 0.49 (43%) in r²SCAN+rVV10, 0.33 (29%) in optB88-vdW and 0.29 (25%) in RPBE. In rev-vdW-DF2, all of them were too strong. RPBE's error is mostly that of NH₃ and two alkanes, which it binds too weakly or not at all. In rev-vdW-DF2, 7 differences between them of over 0.2 eV (0.61 on average) were 25% off, and 100% had the right sign. So rev-vdW-DF2 missed our pass mark (0.2 eV and 25%, with differences under 50% off and 85% right in sign). Trends between faces are barely tested. No measured case had a halogen, a precursor or a large ligand, or was on Mo or a compound."], "this_network": {"fragments": 17, "steps": {"with a saddle": 13, "with no saddle on their lowest proposed path": 1, "with an estimated top": 2}, "layers": 4}, "how_steps_are_given": "Each functional's list is the reaction energy and the barrier (electronic, in eV), and log10 of the rate constant per second at 200, 300 and 400 °C. All are for the bare face, and count from reactants that lie apart, so crowding changes them. A rate is the constant times each reactant's coverage, and a landing's is for one site at its dose's pressure. The bonds and the prefactor are rev-vdW-DF2's, and the prefactor goes with the electronic barrier at 300 °C. The lists of fastest steps rank only scissions, chosen transfers and desorption, and not additions or most other reverse steps, which may be faster.", "cycle": {"simulation": "rev-vdW-DF2's at 75 °C", "outcome": "self-limited growth", "its last cycle's balance for each Ru atom, to two figures, without traces but with side reactions, which an endless supply of gas can make huge": "Ru(CO)5(g) + 2.2 O2(g) → Ru(s) + 4.4 CO2(g) + 0.57 CO(g)", "route": "One closed route along that cycle's net flows, for one unit of Ru. Others run beside it, so its net reaction needn't be the balance.", "net": {"reaction": "Ru(CO)5(g) + 5/2 O2(g) → Ru(s) + 5 CO2(g)", "electronic energy, and free energy at 200, 300 and 400 °C with each gas at 1 bar, in eV": {"rev-vdW-DF2": [-12.55, -12.9, -13.0, -13.1], "r²SCAN+rVV10": [-12.52, -12.87, -12.97, -13.07], "optB88-vdW": [-12.4, -12.75, -12.85, -12.94], "RPBE": [-12.13, -12.48, -12.57, -12.67]}, "agreement": "The functionals agree on the sign at 300 °C, where they differ by up to 0.43 eV, or 3% of its mean size.", "by_other_methods": {"about": "Enthalpy at 298 K, partly from measurement. The gases and the solid's free atoms are in each method, in Gaussians, with rev-vdW-DF2's vibrations. The atoms condense by their elements' measured enthalpies of sublimation (CRC Handbook, 2000), and a compound forms from its elements in rev-vdW-DF2. It has no spin–orbit coupling, whose lowering of a heavy atom would put deposition further downhill. No rate or simulation uses it. Against the tabulated enthalpies of 12 reductions of gaseous halides and oxides by H₂, the mean absolute error was 0.46 eV (20% of the mean size) in ωB97M-V, 0.55 (23%) in ωB97M(2) and 0.35 (15%) in CCSD(T). So ωB97M-V missed our pass mark (0.5 eV and 15%). On the 26 reactions by which the slabs' methods were checked, the mean absolute error was 0.72 eV (21% of the mean size) in ωB97M-V, 0.85 (25%) in ωB97M(2) and 0.32 (9.4%) in CCSD(T). On the 3 that burn ligands, the mean absolute error was 1.68 eV (2.7% of the mean size) in ωB97M-V, 1.68 (2.7%) in ωB97M(2) and 0.32 (2.1%) in CCSD(T) (on the 1 that gave a value). No scored case had Rh or Ir.", "enthalpy_at_25_°C_eV": {"CCSD(T)": -12.56, "ωB97M-V": -13.02, "ωB97M(2)": -12.22}}}, "doses": [{"dose": "Ru(CO)5", "sum": "Ru(CO)5(g) → Ru(CO)5*", "steps": [{"step": "Ru(CO)5(g) → Ru(CO)5*", "rev-vdW-DF2": [-4.55, 0.0, 3.7, 3.7, 3.6], "r²SCAN+rVV10": [-5.32, 0.0, 3.7, 3.7, 3.6], "optB88-vdW": [-4.32, 0.0, 3.7, 3.7, 3.6], "RPBE": [-2.15, 0.0, 3.7, 3.7, 3.6]}]}, {"dose": "O2", "sum": "Ru(CO)5* + 5/2 O2(g) → Ru(s) + 5 CO2(g)", "steps": [{"step": "Ru(CO)5* → Ru(CO)4* + CO*, with no saddle by assumption", "note": "Many starts of Ru(CO)5* fell apart as they relaxed on the learned potential PET-MAD, so the simulation lets it split and rejoin with no saddle, beside any path that has one. DFT didn't test that.", "reaction_energy_eV": {"rev-vdW-DF2": -0.22, "r²SCAN+rVV10": -0.18, "optB88-vdW": -0.19, "RPBE": -0.45}}, {"step": "Ru(CO)4* → Ru(CO)3* + CO*", "rev-vdW-DF2": [-0.49, 0.24, 11.0, 11.5, 11.9], "r²SCAN+rVV10": [-0.46, 0.36, 9.8, 10.5, 11.0], "optB88-vdW": [-0.59, 0.1, 12.5, 12.8, 12.9], "RPBE": [-0.72, 0.0, 13.0, 13.1, 13.1], "bonds_at_the_saddle": "Ru–O 2.75 Å", "log10_prefactor": 13.6}, {"step": "Ru(CO)3* → Ru(CO)2* + CO*", "note": "Its top isn't a converged saddle, but is held where a learned potential's was.", "rev-vdW-DF2": [-0.11, 0.21, 11.0, 11.3, 11.6], "r²SCAN+rVV10": [-0.18, 0.24, 10.7, 11.1, 11.4], "optB88-vdW": [-0.08, 0.23, 10.8, 11.2, 11.5], "RPBE": [-0.05, 0.26, 10.4, 10.9, 11.2], "log10_prefactor": 13.2}, {"step": "Ru(CO)2* → Ru(CO)* + CO*", "rev-vdW-DF2": [0.18, 0.41, 9.1, 9.9, 10.5], "r²SCAN+rVV10": [0.25, 0.51, 8.0, 9.0, 9.7], "optB88-vdW": [0.07, 0.33, 10.0, 10.6, 11.1], "RPBE": [-0.23, 0.13, 12.1, 12.4, 12.6], "bonds_at_the_saddle": "Ru–O 3.27 Å", "log10_prefactor": 13.5}, {"step": "Ru(CO)* → Ru* + CO*", "rev-vdW-DF2": [-0.19, 0.27, 10.0, 10.5, 10.9], "r²SCAN+rVV10": [-0.21, 0.27, 9.9, 10.5, 10.8], "optB88-vdW": [-0.22, 0.26, 10.1, 10.5, 10.9], "RPBE": [-0.22, 0.31, 9.6, 10.2, 10.6], "bonds_at_the_saddle": "Ru–C 2.84 Å", "log10_prefactor": 12.9}, {"step": "O2(g) → O2*", "times": "5/2", "rev-vdW-DF2": [-1.0, 0.0, 5.2, 5.1, 5.1], "r²SCAN+rVV10": [-0.82, 0.0, 5.2, 5.1, 5.1], "optB88-vdW": [-1.02, 0.0, 5.2, 5.1, 5.1], "RPBE": [-0.36, 0.0, 5.2, 5.0, 4.7]}, {"step": "O2* → 2 O*, with no saddle by assumption", "times": "5/2", "note": "Many starts of O2* fell apart as they relaxed on the learned potential PET-MAD, so the simulation lets it split and rejoin with no saddle, beside any path that has one. DFT didn't test that.", "reaction_energy_eV": {"rev-vdW-DF2": -5.12, "r²SCAN+rVV10": -5.59, "optB88-vdW": -5.11, "RPBE": -4.73}}, {"step": "CO* + O* → CO2*", "times": "5", "rev-vdW-DF2": [1.39, 1.67, -4.9, -1.8, 0.4], "r²SCAN+rVV10": [1.45, 1.85, -6.7, -3.3, -0.9], "optB88-vdW": [1.46, 1.68, -5.0, -1.9, 0.3], "RPBE": [1.5, 1.68, -4.9, -1.8, 0.3], "bonds_at_the_saddle": "O–C 1.69 Å", "log10_prefactor": 12.9}, {"step": "CO2* → CO2(g)", "times": "5", "rev-vdW-DF2": [0.5, 0.5, 10.9, 11.8, 12.4], "r²SCAN+rVV10": [0.74, 0.74, 8.3, 9.7, 10.6], "optB88-vdW": [0.45, 0.45, 11.4, 12.2, 12.8], "RPBE": [-0.37, 0.0, 13.0, 13.1, 13.1], "log10_prefactor": 16.2}, {"step": "Ru* → Ru(s)", "reaction_energy_eV": {"rev-vdW-DF2": -1.34, "r²SCAN+rVV10": -1.37, "optB88-vdW": -1.26, "RPBE": -1.24}}]}]}, "competing_reactions": {"fastest_steps_of_each_reactant_and_ligand": {"Ru(CO)5*": [{"step": "Ru(CO)5* → Ru(CO)4* + CO*", "rev-vdW-DF2": [-0.22, 0.04, 12.5, 12.6, 12.6], "r²SCAN+rVV10": [-0.18, 0.08, 12.0, 12.2, 12.3], "optB88-vdW": [-0.19, 0.01, 12.8, 12.8, 12.8], "RPBE": [-0.45, 0.0, 13.0, 13.1, 13.1], "bonds_at_the_saddle": "Ru–O 2.89 Å", "log10_prefactor": 12.9}, {"step": "Ru(CO)5* + O* → Ru(CO)4* + CO2*", "note": "Its top isn't a converged saddle, but is held where a learned potential's was.", "rev-vdW-DF2": [1.17, 1.5, -4.0, -1.2, 0.8], "r²SCAN+rVV10": [1.27, 1.69, -6.1, -2.9, -0.7], "optB88-vdW": [1.26, 1.51, -4.1, -1.3, 0.7], "RPBE": [1.04, 1.25, -1.4, 0.9, 2.6], "log10_prefactor": 12.0}, {"step": "Ru(CO)5* → Ru(CO)5(g)", "rev-vdW-DF2": [4.55, 4.55, -28.8, -20.4, -14.5], "r²SCAN+rVV10": [5.32, 5.32, -37.0, -27.1, -20.2], "optB88-vdW": [4.32, 4.32, -26.4, -18.4, -12.8], "RPBE": [2.15, 2.15, -3.3, 0.7, 3.5], "log10_prefactor": 19.6}], "O2*": [{"step": "O2* → 2 O*", "note": "Its lowest proposed path had no saddle. Any further barrier is the height of a pose on that path over the lowest one.", "rev-vdW-DF2": [-5.12, 0.0, 13.0, 13.1, 13.1], "r²SCAN+rVV10": [-5.59, 0.0, 13.0, 13.1, 13.1], "optB88-vdW": [-5.11, 0.0, 13.0, 13.1, 13.1], "RPBE": [-4.73, 0.0, 13.0, 13.1, 13.1], "log10_prefactor": 13.1}, {"step": "O2* → O2(g)", "rev-vdW-DF2": [1.0, 1.0, 5.8, 7.5, 8.7], "r²SCAN+rVV10": [0.82, 0.82, 7.7, 9.1, 10.1], "optB88-vdW": [1.02, 1.02, 5.5, 7.3, 8.5], "RPBE": [0.36, 0.36, 12.6, 13.1, 13.1], "log10_prefactor": 16.3}], "CO*": [{"step": "CO* → CO(g)", "rev-vdW-DF2": [2.03, 2.03, -5.3, -1.7, 0.8], "r²SCAN+rVV10": [2.22, 2.22, -7.3, -3.4, -0.6], "optB88-vdW": [1.99, 1.99, -4.8, -1.3, 1.1], "RPBE": [1.65, 1.65, -1.2, 1.7, 3.7], "log10_prefactor": 16.2}, {"step": "CO* → C* + O*", "rev-vdW-DF2": [-0.25, 2.03, -8.7, -5.1, -2.5], "r²SCAN+rVV10": [-0.44, 2.07, -9.1, -5.4, -2.8], "optB88-vdW": [-0.18, 2.13, -9.8, -5.9, -3.2], "RPBE": [0.21, 2.42, -12.9, -8.5, -5.4], "bonds_at_the_saddle": "C–O 1.77 Å", "log10_prefactor": 12.8}]}, "the_precursor_alone": {"about": "One dose and purge of the precursor on the clean face at 400 °C, in rev-vdW-DF2's simulation.", "gases_given_off_less_taken_up_per_nm2": {"CO(g)": 650000, "Ru(CO)5(g)": -130000}, "left_on_each_nm2": {}, "one_of_its_routes": "Ru(CO)5(g) → Ru(s) + 5 CO(g)", "steps": [{"step": "Ru(CO)5(g) → Ru(CO)5*", "values": "as above"}, {"step": "Ru(CO)5* → Ru(CO)4* + CO*, with no saddle by assumption", "values": "as above"}, {"step": "Ru(CO)4* → Ru(CO)3* + CO*", "values": "as above"}, {"step": "Ru(CO)3* → Ru(CO)2* + CO*", "values": "as above"}, {"step": "Ru(CO)2* → Ru(CO)* + CO*", "values": "as above"}, {"step": "Ru(CO)* → Ru* + CO*", "values": "as above"}, {"step": "CO* → CO(g)", "times": "5", "values": "as above"}, {"step": "Ru* → Ru(s)", "values": "as above"}]}, "by_thermodynamics": {"about": "Each reactant's most favourable overall reaction by itself or with the film, whatever its rate, among the calculated solids and this network's gases, by rev-vdW-DF2's free energy at 300 °C.", "Ru(CO)5": {"reaction": "Ru(CO)5(g) → Ru(s) + 5/2 C(s) + 5/2 CO2(g)", "electronic energy, and free energy at 200, 300 and 400 °C with each gas at 1 bar, in eV": {"rev-vdW-DF2": [-2.92, -3.33, -3.42, -3.5], "r²SCAN+rVV10": [-3.01, -3.42, -3.51, -3.6], "optB88-vdW": [-2.74, -3.15, -3.24, -3.33], "RPBE": [-2.17, -2.57, -2.67, -2.75]}, "agreement": "The functionals agree on the sign at 300 °C, where they differ by up to 0.84 eV, or 26% of its mean size."}, "O2": {"reaction": "Ru(s) + O2(g) → RuO2(s)", "electronic energy, and free energy at 200, 300 and 400 °C with each gas at 1 bar, in eV": {"rev-vdW-DF2": [-3.52, -2.56, -2.37, -2.18], "r²SCAN+rVV10": [-3.73, -2.77, -2.58, -2.4], "optB88-vdW": [-3.79, -2.83, -2.64, -2.45], "RPBE": [-2.5, -1.54, -1.35, -1.16]}, "agreement": "The functionals agree on the sign at 300 °C, where they differ by up to 1.29 eV, or 58% of its mean size."}}, "decomposition_in_the_gas": {"method": "Single points in Gaussian bases in our DFT code, on PBE0-D3(BJ) structures, for the single steps that a search with the learned potential OrbMol-v2 found likeliest. Saddles have transition-state theory's rates, and bonds that break without one a ceiling, from rejoining at every collision. The rates are for 10 Pa of the vapour in 100 Pa of N2, and are forward ones alone, so less is lost where the products rejoin. Surfaces, chains and routes of several steps aren't counted, and can be far faster. Against 5 measured rates of silanes' and aluminium alkyls' eliminations at high pressure, the rates were off by a mean factor of 18.1 in ωB97M-V, 19.8 in PBE0-D3(BJ) and 86.0 in r²SCAN-D4. As free-energy barriers, in ωB97M-V, 8 differences between them of over 0.2 eV (0.68 on average) were 29% off, and 100% had the right sign. So ωB97M-V missed our pass mark (tenfold, with differences under 50% off and 85% right in sign). No transition metal's rate was checked, nor the slowing at low pressure. These rates aren't in the simulation.", "Ru(CO)5": {"fastest_at_400_°C": "Ru(CO)5 → Ru(CO)4 + CO", "log10 of a ceiling on the calculated channels' forward rate per second at 200, 300 and 400 °C": {"ωB97M-V": [3.6, 5.0, 5.8], "PBE0-D3(BJ)": [2.6, 4.4, 5.4], "r²SCAN-D4": [2.2, 4.2, 5.2], "ωB97M(2)": [2.8, 4.5, 5.4], "CCSD(T)": [3.7, 5.1, 5.8]}}, "O2": {"fastest_at_400_°C": "O2 → 2 O", "log10 of a ceiling on the calculated channels' forward rate per second at 200, 300 and 400 °C": {"ωB97M-V": [-48.3, -38.7, -32.0], "PBE0-D3(BJ)": [-49.1, -39.4, -32.5], "r²SCAN-D4": [-51.4, -41.2, -34.1], "ωB97M(2)": [-47.9, -38.4, -31.7], "CCSD(T)": [-45.8, -36.6, -30.2]}}}}, "simulated_growth": {"about": "Simulated every 25 °C. Growth is the metal's atoms a nm² in the last cycle, and counts from 0.15. It's unlimited, as in chemical vapour deposition, if it's over 30 or if a dose of the precursor by itself still deposits over a quarter as much after 200 to 1,900 s of it, on the shared steps, which lack any traps or routes that this cycle's add. That deposit may then still be changing, by tenfold or more. What one reactant deposits otherwise is named at about that share, and etching is a net loss of the metal. Such rates assume an endless supply of gas. Self-limited growth needn't be saturated, since the cycle may clear the residues that stop a reactant by itself. A window is where growth is self-limited, the metal's share of the deposit is within 9 at.% of the film's, the precursor doesn't go on depositing with its residues, and no foreign solid is named. One is named only if it's favoured at the end of every dose (in unlimited growth, of the precursor's), among the elements and the incomplete set of compounds, nearly all binary, that were calculated. The face also has to hold over one atom a nm² of each of its foreign elements, even if only in whole ligands, so a solid may be favoured within a window too. Of several, the one that gains most for each of its atoms is named, though another may be more stable. All four functionals put every checked deposition from a halide, a carbonyl or RuO4 too far uphill, by about half of its enthalpy's mean size, so a lack of growth, or etching, may be false even where they agree.", "doubt": "The precursor's carbon has no sink in the model's main runs, so any that stays shuts the face, and limits the growth by assumption. A lack of deposition by the precursor alone, or a window's upper end, is therefore no sign that it's stable. In the other limit, if its carbon can also become graphite with no barrier, which may be too easy, the precursor alone first goes on depositing at 75 °C in rev-vdW-DF2. Only bare C atoms and chains become graphite, so any other fragments can jam the face, and delay that by over 100 K. RuO2 leaves as fast as its vapour pressure in the model allows at 500 °C in RPBE. That rate is an upper bound, and the pressure can be several powers of ten off, so any etching, onset or end of growth there is unsure. Whether rev-vdW-DF2 has a window rests on which adsorbates are assumed to crowd each other.", "rev-vdW-DF2": {"outcomes": {"50 to 75 °C": "self-limited growth", "100 to 375 °C": "unlimited growth", "400 to 650 °C": "unlimited growth, with solid C favoured"}, "°C": [100, 150, 200, 250, 300, 350, 400], "Ru in a cycle": [5.2, 60, 1500, 20000, 130000, 140000, 130000], "Ru from the precursor alone, with no sink for its carbon": [3.2, 57, 1500, 20000, 130000, 140000, 130000], "Ru from the precursor alone, if its residues can form solids, and its carbon graphite, with no barrier": [3.2, 57, 1500, 20000, 130000, 140000, 130000], "C left in broken ligands by its first dose": [0, 0, 0, 0, 0, 0, 0]}, "r²SCAN+rVV10": {"outcomes": {"50 to 75 °C": "self-limited growth, with solid RuO2 favoured", "100 to 125 °C": "self-limited growth", "150 to 425 °C": "unlimited growth", "450 to 650 °C": "unlimited growth, with solid C favoured"}, "°C": [100, 150, 200, 250, 300, 350, 400], "Ru in a cycle": [4.3, 6.9, 100, 2000, 22000, 130000, 130000], "Ru from the precursor alone, with no sink for its carbon": [0.066, 5.2, 100, 2000, 22000, 130000, 130000], "Ru from the precursor alone, if its residues can form solids, and its carbon graphite, with no barrier": [0.066, 5.2, 100, 2000, 22000, 130000, 130000], "C left in broken ligands by its first dose": [0, 0, 0, 0, 0, 0, 0.009]}, "optB88-vdW": {"outcomes": {"50 °C": "self-limited growth", "75 to 375 °C": "unlimited growth", "400 to 650 °C": "unlimited growth, with solid C favoured"}, "°C": [100, 150, 200, 250, 300, 350, 400], "Ru in a cycle": [7.7, 210, 4700, 50000, 140000, 140000, 130000], "Ru from the precursor alone, with no sink for its carbon": [5.5, 210, 4700, 50000, 140000, 140000, 130000], "Ru from the precursor alone, if its residues can form solids, and its carbon graphite, with no barrier": [5.5, 210, 4700, 50000, 140000, 140000, 130000], "C left in broken ligands by its first dose": [0, 0, 0, 0, 0, 0, 0]}, "RPBE": {"outcomes": {"50 to 650 °C": "unlimited growth"}, "°C": [100, 150, 200, 250, 300, 350, 400], "Ru in a cycle": [770, 16000, 130000, 150000, 140000, 140000, 130000], "Ru from the precursor alone, with no sink for its carbon": [770, 15000, 130000, 150000, 140000, 140000, 130000], "Ru from the precursor alone, if its residues can form solids, and its carbon graphite, with no barrier": [770, 15000, 130000, 150000, 140000, 140000, 130000], "C left in broken ligands by its first dose": [0, 0, 0, 0, 0, 0, 0]}, "rev-vdW-DF2, if every adsorbate crowds every other": {"50 to 525 °C": "no growth of Ru, with solid RuO2 favoured", "550 to 650 °C": "unlimited growth, with solid C favoured"}}, "one_simulated_cycle": {"about": "Cycle 3 of rev-vdW-DF2's simulation at 75 °C, on each nm². Only the largest amounts are given.", "doses": [{"dose": "Ru(CO)5", "gases_given_off_less_taken_up": {"CO2(g)": 5.1, "Ru(CO)5(g)": -4.3, "CO(g)": 2.5}, "left_after_its_purge": {"O*": 11, "CO*": 3.1, "Ru(CO)5*": 2.0, "Ru(CO)4*": 0.16}}, {"dose": "O2", "gases_given_off_less_taken_up": {"CO2(g)": 14, "O2(g)": -9.5}, "left_after_its_purge": {"O*": 16}}]}, "simulated_window_up_to_400_°C": {"rev-vdW-DF2": "50 to 75 °C", "r²SCAN+rVV10": "100 to 125 °C", "optB88-vdW": "50 °C", "RPBE": "none", "agreement": "The functionals disagree on whether there is one.", "rev-vdW-DF2, if every adsorbate crowds every other": "none", "what the precursor's own deposition leaves of each window if its carbon can also become graphite with no barrier": {"rev-vdW-DF2": "50 to 75 °C", "r²SCAN+rVV10": "100 to 125 °C", "optB88-vdW": "50 °C"}, "solids_within_a_cycle": "At 75 °C rev-vdW-DF2 favours solid RuO2 after O2, by 0.86 eV an atom. The model keeps such atoms on top, for another dose to remove, so a real film may be less pure, or that solid.", "self-limited growth, without the window's other conditions": {"rev-vdW-DF2": "50 to 75 °C", "r²SCAN+rVV10": "50 to 125 °C", "optB88-vdW": "50 °C", "RPBE": "none"}}}